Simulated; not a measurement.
{"formula": "Sr2YAlS5", "space_group": "Cmc2_1", "property": "Seebeck coefficient against doping and temperature", "of": {"carriers": "holes"}, "method": {"name": "Boltzmann equation at a constant relaxation time, on r²SCAN's bands with spin–orbit coupling", "program": "The DFT code and BoltzTraP2 26.3.1", "known_error": "In our only tests with gaps over 1 eV in r²SCAN, on three oxides and TiCoSb, whose gaps reach 2.2 eV, it fell short of all 14 measured coefficients, typically by a third. Our checks add no k-points between the lines that a note describes, so a value can occasionally be off by several times what they show, above all where many bands cross near an edge, as in a supercell."}, "notes": ["Each mass is that of one parabolic band with as many holes and the same conductivity or Seebeck coefficient.", "The values without an axis are for grains of all orientations side by side.", "While one sign of carrier conducts, the coefficient depends on how the relaxation time changes with energy, and not on its length. The second set of values has scattering in proportion to the density of states, which in doped crystals missed measurements by more, nearly always falling short, and sometimes had the wrong sign.", "Doping only moves the Fermi level in the static crystal's bands, which is crude at 10²¹ per cm³. Phonon drag and polarons are left out, and whether the crystal can be so doped or so heated isn't calculated.", "The remaining notes are on the crystal's structure and ground state.", "The gap in r²SCAN is typically 20 to 30% too narrow, by our tests."], "caution": "Some of these results are doubtful; see the notes after them.", "values": {"net_doping_per_cm3": [1e+18, 1e+19, 1e+20, 1e+21], "seebeck_coefficient_microvolt_per_K": {"300 K": [520, 324, 147, 52], "600 K": [635, 438, 249, 110], "900 K": [716, 519, 325, 160]}, "seebeck_coefficient_with_scattering_by_density_of_states_microvolt_per_K": {"300 K": [458, 262, 85, -28], "600 K": [555, 357, 165, 10], "900 K": [623, 425, 229, 57]}, "seebeck_coefficient_by_axis_microvolt_per_K": {"a": {"300 K": [546, 350, 178, 99], "600 K": [704, 507, 319, 177], "900 K": [794, 596, 401, 225]}, "b": {"300 K": [512, 316, 136, 24], "600 K": [609, 411, 219, 58], "900 K": [669, 471, 275, 94]}, "c": {"300 K": [536, 340, 161, 55], "600 K": [651, 454, 263, 120], "900 K": [730, 532, 338, 169]}}, "conductivity_over_relaxation_time_1e18_per_ohm_m_s": {"300 K": [0.026, 0.26, 2.2, 11], "600 K": [0.016, 0.16, 1.5, 9.1], "900 K": [0.011, 0.11, 1.0, 7.6]}, "conductivity_over_relaxation_time_by_axis_1e18_per_ohm_m_s": {"a": {"300 K": [0.012, 0.12, 1.1, 9.6], "600 K": [0.01, 0.1, 1.0, 9.7], "900 K": [0.0098, 0.098, 0.98, 9.5]}, "b": {"300 K": [0.057, 0.56, 4.7, 17], "600 K": [0.031, 0.31, 2.8, 13], "900 K": [0.017, 0.17, 1.6, 9.7]}, "c": {"300 K": [0.0095, 0.094, 0.88, 4.9], "600 K": [0.0067, 0.066, 0.63, 4.3], "900 K": [0.0047, 0.047, 0.46, 3.6]}}, "fermi_level_below_the_valence_band_top_eV": {"300 K": [-0.09, -0.03, 0.04, 0.18], "600 K": [-0.26, -0.14, -0.02, 0.14], "900 K": [-0.47, -0.29, -0.11, 0.1]}, "conductivity_mass_in_electron_masses": {"300 K": [1.1, 1.1, 1.3, 2.7], "600 K": [1.8, 1.8, 1.9, 3.1], "900 K": [2.7, 2.7, 2.8, 3.7]}, "seebeck_mass_in_electron_masses": {"300 K": [1.2, 1.2, 1.3, 1.7], "600 K": [1.5, 1.5, 1.6, 2.0], "900 K": [1.9, 1.9, 1.9, 2.2]}, "highest_power_factor_over_relaxation_time_1e10_W_per_m_K2_s": {"300 K": 4.8, "600 K": 11, "900 K": 20}, "doping_at_that_power_factor_per_cm3": {"300 K": 9e+19, "600 K": 5e+20, "900 K": 1e+21}, "seebeck_coefficient_at_that_power_factor_microvolt_per_K": {"300 K": 157, "600 K": 146, "900 K": 160}, "gap_of_these_bands_eV": 2.56}, "structure": {"cell": {"a": 3.943, "b": 17.657, "c": 12.423}, "sites": [["Sr", "4a", 0, 0.1146, 0], ["Sr", "4a", 0, 0.1262, 0.3548], ["Y", "4a", 0, 0.2066, 0.6523], ["Al", "4a", 0, 0.4437, 0.253], ["S", "4a", 0, 0.0427, 0.6549], ["S", "4a", 0, 0.2935, 0.0056], ["S", "4a", 0, 0.3196, 0.3066], ["S", "4a", 0, 0.3547, 0.6745], ["S", "4a", 0, 0.4975, 0.9086]], "relaxed_in": "r²SCAN", "starting_structure": "a calculated one from the Alexandria database"}, "ground_state": {"method": "r²SCAN", "program": "dft", "energy_above_hull_meV_per_atom": 20, "magnetic_order": "none"}, "notes_on_the_results": {"notes": ["The bands have a gap of 2.56 eV, against a gap of 2.57 eV without spin–orbit coupling.", "The sums count the calculated bands' states within 1.2 eV of the band edges, with BoltzTraP2's limit on the Fermi function's argument (fd._FD_XMAX) set to 60. For the second set, our script finds the mean squared velocity at each energy in bins of 0.005 meV, on up to eight randomly shifted k-meshes.", "BoltzTraP2 interpolated the bands from 259 k-points that symmetry leaves distinct, and misses further points near the edges by about 1 meV. The crystal's lattice planes lie up to 12.4 Å apart, so each k-point near a band edge was put on a line of 12 across the zone, at right angles to those planes. As a check, the sums were repeated with lines of half as many, and with a Fourier series that is smoother from one line to the next, each time with other random shifts. That changes the given tables of Seebeck coefficients and conductivities by 5% or less, with a coefficient's size taken as at least 86 μV/K and at most 500.", "The highest power factor is sought among the dopings of 10¹⁷ to 10²¹ per cm³ that give the coefficient the carriers' own sign, and leave the Fermi level within 0.5 eV of the gap. At 900 K it is still rising at one of those limits."]}, "run_times": {"this_property": ["r²SCAN+SOC single point with band energies, 3 runs (18 atoms, 24 k-points): from 52 s (bands at 28 k-points) to 95 s (bands at 41 k-points) on 16 vCPUs, summing to 3.5 min.", "r²SCAN+SOC single point with band energies (18 atoms, 24 k-points, bands at 150 k-points): 4.8 min on 16 vCPUs (Intel Xeon).", "BoltzTraP2, band interpolation and Boltzmann transport, 3 runs (18 atoms, 36 bands): from 22 s (190 irreducible k-points) to 25 s (259 irreducible k-points) on 4 vCPUs (AMD EPYC), summing to 70 s.", "Together these used 2.3 vCPU-hours."]}}